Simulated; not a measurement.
{"formula": "Hf2CoGe2", "space_group": "C2/m", "property": "relaxed structure and formation energy", "method": {"name": "r²SCAN", "program": "dft", "known_error": "On alloys and other crystals with few anions or none in our tests, it missed measured formation enthalpies by 0.05 eV per atom and volumes by 1.5% on average. Its competing phases and elements may have used any of our builds. Put on one zero, their energies agreed within 0.13 meV per atom in nine of ten, but about one magnetic run in fifty ended in another state."}, "notes": ["A learned potential took the relaxation's first steps, and DFT finished it. No distortion of lower symmetry was looked for, except any that an order of spins or orbitals brings, so the crystal may be unstable against one.", "The values with spin–orbit coupling rest on a further run, with no atom moved. All the others leave it out.", "The hull is built from a list of measured and predicted phases of these elements, in the same method. Most of those were relaxed by a learned potential and then loosely by DFT, which in a few left the potential's cell as it was.", "In our tests the cohesive energies of 22 transition metals missed by 0.4 eV per atom on average, and a compound carries its elements' errors in proportion.", "The states at the Fermi level are averaged over about 0.1 eV.", "A label such as Hf1 counts that element's sites, in the structure's order.", "The formation energy is relative to hcp Hf, ferromagnetic fcc Co (lower in r²SCAN than its usual form) and diamond Ge.", "Our list of phases has no other structure of this formula, so none was compared.", "r²SCAN puts the magnetic metals Cr, Fe and Co too low in energy beside many of their compounds, so one that has been made can seem unstable, most of all where that element is among its competing phases. In our tests, the formation energies of CoSb, Co₂P, Zr₂Co, HfCo₂, FeGe, FeSi and Cr₃Si lay about 0.1 to 0.2 eV per atom above measured ones, but those of Pt's alloys with Cr or Fe (CrPt₃, FePt, FePt₃ and Fe₃Pt) lay about as far below."], "structure": {"cell": {"a": 9.725, "b": 3.907, "c": 9.635, "beta": 117.09}, "sites": [["Hf", "4i", 0.0047, 0, 0.1733], ["Hf", "4i", 0.1866, 0, 0.6125], ["Co", "4i", 0.2832, 0, 0.1652], ["Ge", "4i", 0.3449, 0, 0.9438], ["Ge", "4i", 0.4702, 0, 0.6195]], "relaxed_in": "r²SCAN", "before_relaxation": {"source": "a calculated one, made by putting other elements into a structure from the Materials Project or the Crystallography Open Database and relaxing it with the learned potential PET-OMat", "space_group": "C2/m", "cell": {"a": 9.799, "b": 3.936, "c": 9.645, "beta": 116.84}, "sites": [["Hf", "4i", 0.0038, 0, 0.174], ["Hf", "4i", 0.1864, 0, 0.6129], ["Co", "4i", 0.2837, 0, 0.1649], ["Ge", "4i", 0.3461, 0, 0.9429], ["Ge", "4i", 0.4697, 0, 0.6185]]}}, "values": {"formation_energy_eV_per_atom": -0.642, "energy_above_hull_meV_per_atom": 13, "cohesive_energy_eV_per_atom": 5.68, "band_gap_eV": 0.0, "states_at_fermi_level_per_eV_per_atom": 0.56, "unenhanced_sommerfeld_coefficient_mJ_per_K2_per_mol_of_atoms": 1.32, "density_g_per_cm3": 11.44, "volume_Å3_per_atom": 16.3, "magnetic_order": "none", "formation_energy_with_spin_orbit_eV_per_atom": -0.643, "band_gap_with_spin_orbit_eV": 0.0, "states_at_fermi_level_with_spin_orbit_per_eV_per_atom": 0.57, "dimensions_of_bonding": 3, "is_polar": false, "nearest_neighbours_Å": {"Co–Ge": 2.3, "Hf–Ge": 2.72}, "neighbours": {"Hf1": "7 Ge at 2.72 to 3.06 Å, 4 Co (1 at 2.75, 2 at 2.88 and 1 at 3.19 Å) and 5 Hf at 3.30 to 3.77 Å", "Hf2": "6 Ge at 2.73 to 2.89 Å, 2 Co at 2.81 Å and 7 Hf at 3.27 to 3.77 Å", "Co": "4 Ge (2 at 2.30, 1 at 2.35 and 1 at 2.46 Å) and 6 Hf at 2.75 to 3.19 Å", "Ge1": "3 Co (2 at 2.30 and 1 at 2.46 Å), 1 Ge at 2.70 Å and 6 Hf at 2.83 to 3.06 Å", "Ge2": "1 Co at 2.35 Å, 1 Ge at 2.62 Å and 7 Hf at 2.72 to 2.89 Å"}, "shortest_distances_of_other_pairs_Å": {"Co–Co": 3.53}, "lowest_mixture_of_other_formulas": [{"formula": "HfCoGe", "space_group": "Pnma", "share_of_atoms": 0.6, "formation_energy_eV_per_atom": -0.63, "structure_is_from": "the Materials Project"}, {"formula": "Hf5Ge4", "space_group": "Pnma", "share_of_atoms": 0.3, "formation_energy_eV_per_atom": -0.763, "structure_is_from": "the Materials Project"}, {"formula": "HfGe2", "space_group": "Cmcm", "share_of_atoms": 0.1, "formation_energy_eV_per_atom": -0.479, "structure_is_from": "the Materials Project"}], "energy_above_that_mixture_meV_per_atom": 13}, "notes_on_the_results": {"notes": ["The relaxed crystal is itself among the listed phases, one from Alexandria.", "No lower state came from starting with parallel or opposed spins."]}, "run_times": {"relaxation_and_ground_state": ["The learned potential PET-OMat, first guess at the structure, which DFT may not use (10 atoms): 7 s on 4 vCPUs (AMD EPYC).", "r²SCAN single point, 13 runs: from 11 s (10 atoms, 240 k-points, light settings) to 4.5 min (20 atoms, 120 k-points, spin-polarised, light settings) on 4 vCPUs, summing to 16 min.", "r²SCAN relaxation (10 atoms, 240 k-points, 6 steps): 46 s on 4 vCPUs (Intel Xeon Platinum 8488C).", "r²SCAN single point with band energies (10 atoms, 288 k-points, bands at 432 k-points): 66 s on 4 vCPUs (Intel Xeon 6975P-C).", "r²SCAN single point with density of states (10 atoms, 144 k-points, 1,152-point k-mesh for the density of states): 36 s on 4 vCPUs (Intel Xeon 6975P-C).", "r²SCAN+SOC single point with density of states (10 atoms, 144 k-points, 1,152-point k-mesh for the density of states): 4.0 min on 16 vCPUs (Intel Xeon).", "Together these used 2.3 vCPU-hours."]}}